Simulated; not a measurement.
{"formula": "NpHS", "space_group": "P-6m2", "property": "band gap", "method": {"name": "HSE06, without phonons or spin–orbit coupling", "program": "dft", "known_error": "We have no test on such magnets, and in our tests on four magnetic dioxides of actinides HSE06 missed the measured gap by 0.3 eV on average."}, "notes": ["Whether the gap is direct is judged in the zone of the magnetic cell, which is 4 times as large as the crystal's primitive cell and folds its bands.", "Spin–orbit coupling, which is left out, splits the 5f bands of neptunium, and may change this gap markedly.", "HSE06 with spin–orbit coupling isn't set up here for magnets.", "The remaining notes are on the crystal's structure and ground state.", "A partly filled 5f shell has several states in r²SCAN, and a calculation can end in one that is up to 0.1 eV per atom above the lowest, with another gap and another ranking of the magnetic orders.", "The ground state's moments on neptunium are the spins alone, without the orbital moments that spin–orbit coupling brings. The real moments on neptunium, and their order, may be quite different, or they may vanish.", "r²SCAN puts the filled 5f levels of neptunium too high and the empty ones too low, so the real gap may be much wider than r²SCAN's.", "r²SCAN can choose the wrong magnetic order, or give one to a crystal that really has none."], "caution": "The crystal's structure or ground state is in some doubt; see the notes after the results.", "structure": {"cell": {"a": 3.871, "c": 3.837}, "sites": [["Np", "1a", 0, 0, 0], ["H", "1c", "1/3", "2/3", 0], ["S", "1f", "2/3", "1/3", 0.5]], "relaxed_in": "r²SCAN", "starting_structure": "a calculated one, made by putting other elements into a structure from the Materials Project or the Crystallography Open Database and relaxing it with the learned potential PET-OMat"}, "values": {"band_gap_eV": 1.01, "gap_type": "direct", "least_direct_gap_eV": 1.01, "band_gap_with_spin_orbit_eV": null}, "ground_state": {"method": "r²SCAN", "program": "dft", "energy_above_hull_meV_per_atom": 0, "band_gap_eV": 0.12, "band_gap_with_spin_orbit_eV": 0.0, "magnetic_order": "antiferromagnetic", "kind_of_order_is_decided_in_this_method": false}, "notes_on_the_results": {"notes": ["The remaining notes are on the crystal's structure and ground state.", "In its magnetic order, a distortion strains the crystal by up to 0.2% and shifts atoms by up to 0.03 Å, which is averaged out in the structure that is given.", "Its orders lie further apart than couplings of spins could put them, mostly by their fillings of the 5f orbitals, so the order is in doubt."]}, "run_times": {"this_property": ["HSE06 single point with band energies, 2 runs (12 atoms, 32 k-points, bands at 1 k-point, spin-polarised): 1.8 to 2.9 min each on 16 vCPUs.", "PBEsol+U single point, 2 runs (12 atoms, 16 k-points, spin-polarised): 7 to 8 s each on 4 vCPUs (AMD EPYC).", "PBEsol+U search for the lowest filling of the orbitals (12 atoms, 16 k-points, spin-polarised, light settings): 9 s on 4 vCPUs (AMD EPYC).", "Together these used 77 vCPU-minutes."]}}